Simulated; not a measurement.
{"formula": "HfZr2Ni3PdAs4", "space_group": "Pm", "property": "band gap", "method": {"name": "HSE06, without phonons or spin–orbit coupling, but for the values that name the coupling", "program": "dft", "known_error": "In our tests HSE06 closed several narrow gaps, of up to 0.3 eV, and an optical one of 0.75 eV. A zero can also be false where the real crystal has a lower symmetry."}, "values": {"band_gap_eV": 0.0, "band_gap_with_spin_orbit_eV": 0.0}, "structure": {"cell": {"a": 6.441, "b": 3.832, "c": 7.401, "beta": 90.72}, "sites": [["Hf", "1a", 0, 0, 0], ["Zr", "1a", 0.4994, 0, 0.1353], ["Zr", "1b", 0.9433, 0.5, 0.6304], ["Ni", "1a", 0.6205, 0, 0.7593], ["Ni", "1b", 0.327, 0.5, 0.8722], ["Ni", "1b", 0.8281, 0.5, 0.2535], ["Pd", "1a", 0.097, 0, 0.38], ["As", "1a", 0.2484, 0, 0.6998], ["As", "1a", 0.6985, 0, 0.4454], ["As", "1b", 0.2162, 0.5, 0.1867], ["As", "1b", 0.7051, 0.5, 0.9377]], "relaxed_in": "r²SCAN", "starting_structure": "a calculated one from the Open Quantum Materials Database"}, "ground_state": {"method": "r²SCAN", "program": "dft", "energy_above_hull_meV_per_atom": 49, "band_gap_eV": 0.0, "band_gap_with_spin_orbit_eV": 0.0, "magnetic_order": "none"}, "notes_on_the_results": {"notes": ["The valence and conduction bands overlap, by at least 0.57 eV.", "When HSE06 is made self-consistent with spin–orbit coupling, any gap is still under 0.05 eV."]}, "run_times": {"this_property": ["HSE06 single point with band energies (11 atoms, 105 k-points, bands at 15 k-points): 99 s on 16 vCPUs (Intel Xeon).", "HSE06+SOC single point with band energies (11 atoms, 105 k-points, bands at 5 k-points): 6.8 min on 32 vCPUs (Intel Xeon).", "Together these used 4.0 vCPU-hours."]}}